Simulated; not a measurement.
{"molecule": "Zr(NHMe)4", "what": "How tetrakis(methylamido)zirconium ionises, takes up an electron and breaks into ions, in the gas", "formula": "C4H16N4Zr", "ligands": {"NHMe": "methylamido"}, "about": "Each species is calculated as one molecule in vacuum, in its lowest form found. Molecules are chosen to fill series, and some have never been made.", "series": ["The ions of M(NHMe)4, in the gas", "The ions of ZrX4, in the gas", "The ions of ZrH₄₋ₙ(NHMe)ₙ, in the gas", "The ions of ZrCl₄₋ₙ(NHMe)ₙ, in the gas", "The ions of Zr(NHMe)₄₋ₙ(NMe2)ₙ, in the gas", "The ions of Zr(NHMe)₄₋ₙ(OMe)ₙ, in the gas", "Ions by the loss of NHMe from M(NHMe)4, in the gas", "Ions by the loss of X from ZrX4, in the gas"], "method": {"program": "PySCF 2.15.1, with density fitting. Our own code converges most of its orbitals, by direct minimisation, moves the atoms, and does some of its sums in a faster order.", "structures": "Relaxed in ωB97X-D3(BJ) and def2-TZVP (def2-SVP on C and H past 12 atoms), with core potentials beyond Kr, and with diffuse s and p functions for an anion. Differences of its forces gave the harmonic vibrations. Hirshfeld's charges and spins rest on spherical, spin-restricted Hartree–Fock atoms in their ground configurations, with fractional fillings.", "search": "A neutral's shapes, conformers and spins were searched with the learned potential OrbMol-v2, and then with DFT. Each ion was relaxed in its likely spins, first in def2-SVP, from the neutral's structure, from forms that the potential proposed and, with up to 8 atoms, from stretched and bent ones. It's the lowest form that any start reached, even if its bonds changed. Other isomers weren't searched for, and may lie lower.", "energies": "Differences of single points on those structures, with all electrons and scalar relativity (X2C), in x2c-TZVPPall with diffuse s, p and d functions (on H, x2c-TZVPall with a diffuse s). Each electronic state is the lowest found in ωB97X-D3(BJ), and the other methods start from it. Open shells are unrestricted, and so is a singlet where that was found to lower it. The main method is ωB97M-V, whose VV10 term is added after convergence, and B2GP-PLYP is a double hybrid. Each species has the spin that is lowest in ωB97M-V, unless all three other functionals put another lower. PBE0, and r²SCAN more so, tend to spread a hole or an extra electron too widely, which makes such ions too stable. An anion counts only if it holds its electron, in ωB97M-V and at its own structure, since the energy of one that doesn't depends on the basis.", "shared_terms": "Every method's value includes the same spin–orbit shift, from two-component X2C with Boettger's screening, in a split-valence basis, with 30% exact and 70% non-collinear Slater exchange, whose spin part is scaled where a transition metal's spin would otherwise change. In tests that scaling itself lowered a state by up to 0.14 eV (2% of an ionisation energy), and which states had it isn't recorded. The shift can also miss much of a degenerate level's lowering, which matters most in small radicals of heavy metals. Adiabatic values and thresholds are for 0 K, with the same unscaled zero-point energies. Vertical ones have none. An affinity is positive where the anion lies below the neutral.", "neutrals_whose_search_was_refined_in_PBE0-D3(BJ)_in_dft": ["Zr(NHMe)4", "Zr(NHMe)3", "NHMe"]}, "checks_against_measurements": ["On 24 measured vertical ionisation energies of transition metals' compounds (d⁰ and d¹⁰ halides and oxides, metallocenes and two carbonyls), ωB97M-V is off by a mean of 0.22 eV (2.3%), which passes the limit of 5% that was set beforehand, as do its trends. It had no case like this one, so this counts as unchecked.", "On 23 measured adiabatic ionisation energies of transition metals' compounds (small oxides, carbonyls, Cp compounds and three monofluorides), ωB97M-V is off by a mean of 0.22 eV (2.9%), which passes the limit of 5% that was set beforehand, as do its trends. It had no case like this one, so this counts as unchecked.", "On 36 measured adiabatic electron affinities of transition metals' compounds (mostly oxides and carbonyls, with only two halides), ωB97M-V is off by a mean of 0.20 eV (9.8%), which passes the limit of 12% that was set beforehand, as do its trends. It had no case like this one, so this counts as unchecked.", "On 14 measured vertical detachment energies (two thirds of them of metal halides' closed-shell anions), ωB97M-V is off by a mean of 0.13 eV (2.7%), but that is too few to judge. It gave no value for 1 more. Its mean signed error is -2.0%, and its largest is 0.22 eV. Its differences between related molecules are 17% off, and 5 of the 5 that are clearly not zero have the right sign. The other methods' mean errors are PBE0-D3(BJ) 11.1% on 14, r²SCAN-D4 15.0% on 14, B2GP-PLYP-D3(BJ) 5.4% on 14, CCSD(T) 1.2% on 14.", "On 16 measured thresholds of dissociative ionisation (of halomethanes, three hydrides and three carbonyls), ωB97M-V is off by a mean of 0.25 eV (2.1%), which passes the limit of 3% that was set beforehand, as do its trends. It had no case like this one, so this counts as unchecked.", "Vertical affinities and the other thresholds have no check of their own."], "check_of_the_search": "120 of these molecules, of up to 25 atoms, were drawn at random and calculated again from other starts, with twice the search. Of 63 main-group ones, 59 kept their ionisation energies and adiabatic affinity within 0.05 eV (about 0.5% of an ionisation energy), and in 1 a value changed by over 0.2 eV or only one search found the ion. Of 57 with a transition metal, 54 kept their ionisation energies and adiabatic affinity within 0.05 eV (about 0.5% of an ionisation energy), and in none a value changed by over 0.2 eV or only one search found the ion.", "check_in_a_second_code": "Psi4 1.11 repeated ωB97M-V's single points for 56 small molecules drawn at random, from its own first guess and with no search for the electronic state. Of 99 adiabatic ionisation energies and affinities, 88 agree within 0.02 eV (about 0.2% of an ionisation energy, or 1% of an affinity), and 9 differ by over 0.1 eV. In 8 of those Psi4's total energies are the higher, as they would be if it stopped in a higher state. The median difference is 0.3 meV. ", "doubts": ["Some of these results are doubtful; see the notes after them."], "ionisation": {"vertical_ionisation_energy": {"eV": {"ωB97M-V": 8.04, "PBE0-D3(BJ)": 7.56, "r²SCAN-D4": 7.21, "B2GP-PLYP-D3(BJ)": 8.0}, "agreement": "They agree on its sign, and span 0.83 eV (10% of ωB97M-V's).", "of_which_eV": {"spin–orbit": -0.01}}, "adiabatic_ionisation_energy": {"eV": {"ωB97M-V": 7.24, "PBE0-D3(BJ)": 7.02, "r²SCAN-D4": 6.87, "B2GP-PLYP-D3(BJ)": 7.18}, "agreement": "They agree on its sign, and span 0.37 eV (5% of ωB97M-V's).", "of_which_eV": {"zero-point": 0.02, "spin–orbit": 0.0}}, "the_ion's_relaxation_from_the_neutral's_structure_in_ωB97M-V_eV": -0.83, "the_orbital_that_is_emptied_in_ωB97M-V": {"percent_on": {"N 2p": 82, "H 1s": 10, "Zr 4d": 4}, "rms_radius_Å": 2.0, "without_that_electron_it_is_a": "doublet"}}, "attachment": {"adiabatic_electron_affinity": {"eV": {"ωB97M-V": -0.56, "PBE0-D3(BJ)": -0.48, "r²SCAN-D4": -0.39, "B2GP-PLYP-D3(BJ)": -0.55}, "agreement": "They agree on its sign, and span 0.17 eV (30% of ωB97M-V's).", "of_which_eV": {"zero-point": 0.09, "spin–orbit": 0.0}}, "anion's_vertical_detachment_energy": {"eV": {"ωB97M-V": 0.17, "PBE0-D3(BJ)": 0.26, "r²SCAN-D4": 0.29, "B2GP-PLYP-D3(BJ)": 0.17}, "agreement": "They agree on its sign, and span 0.12 eV (71% of ωB97M-V's).", "of_which_eV": {"spin–orbit": 0.0}}, "the_extra_electron's_orbital_in_the_relaxed_anion_in_ωB97M-V": {"percent_on": {"Zr 4d": 50, "Zr 5s": 24, "N 2p": 4, "beyond the free atoms' filled and partly filled shells": 16}, "rms_radius_Å": 2.6, "without_that_electron_it_is_a": "singlet"}, "notes": ["At the neutral's structure, Zr(NHMe)4⁻ isn't bound in these calculations, so no vertical affinity is given.", "In ωB97M-V the anion lies above the neutral and a free electron, so it's at best metastable."]}, "breaking": {"a_threshold_is": "The least energy that an electron has to bring, for two parts at rest in their lowest forms. An ion can appear later than that, since no barrier or rate of breaking is calculated, and attachment happens only at the molecule's resonances, which aren't calculated either. A negative threshold means that the step gives out energy. To break a bond into neutrals or an ion pair, an electron usually has to excite the molecule first, which can take several eV more than the energy given. Only the breaks that are listed were calculated, and another, such as one within a ligand or the loss of H2 or HX, may need less.", "breaks": [{"parts": [{"species": "Zr(NHMe)3", "name": "tris(methylamido)zirconium", "spins": {"Zr(NHMe)3": "doublet", "Zr(NHMe)3⁺": "singlet", "Zr(NHMe)3⁻": "singlet"}, "in_ωB97M-V_eV": {"adiabatic ionisation energy": 5.34, "adiabatic electron affinity": 0.1}}, {"species": "NHMe", "name": "methylaminyl radical", "spins": {"NHMe": "doublet", "NHMe⁺": "singlet", "NHMe⁻": "singlet"}, "in_ωB97M-V_eV": {"adiabatic ionisation energy, to NHMe⁺ (rearranged)": 5.94, "adiabatic electron affinity": 0.39}, "notes": ["NHMe⁺ has 1 stretched or broken C–H bond (2.00 Å) and 1 new N–H contact at a bonding distance (1.02 Å).", "In the search's def2-SVP, the lowest form with the neutral's bonds is a triplet 3.9 eV higher, which may not be a minimum."]}], "thresholds": [{"bond dissociation energy at 0 K": "Zr(NHMe)4 → Zr(NHMe)3 + NHMe", "eV": {"ωB97M-V": 3.94, "PBE0-D3(BJ)": 3.75, "r²SCAN-D4": 3.66, "B2GP-PLYP-D3(BJ)": 3.98}, "agreement": "They agree on its sign, and span 0.32 eV (8% of ωB97M-V's).", "of_which_eV": {"zero-point": -0.13, "spin–orbit": 0.0}}, {"dissociative ionisation": "e⁻ + Zr(NHMe)4 → Zr(NHMe)3⁺ + NHMe + 2 e⁻", "eV": {"ωB97M-V": 9.29, "PBE0-D3(BJ)": 9.11, "r²SCAN-D4": 9.02, "B2GP-PLYP-D3(BJ)": 9.29}, "agreement": "They agree on its sign, and span 0.27 eV (3% of ωB97M-V's).", "of_which_eV": {"zero-point": -0.05, "spin–orbit": 0.0}, "dissociation_energy_of_Zr(NHMe)4⁺_into_these_in_ωB97M-V_eV": 2.05}, {"dissociative ionisation": "e⁻ + Zr(NHMe)4 → Zr(NHMe)3 + NHMe⁺ (rearranged) + 2 e⁻", "eV": {"ωB97M-V": 9.89, "PBE0-D3(BJ)": 9.85, "r²SCAN-D4": 9.85, "B2GP-PLYP-D3(BJ)": 9.93}, "agreement": "They agree on its sign, and span 0.08 eV (1% of ωB97M-V's).", "of_which_eV": {"zero-point": 0.02, "spin–orbit": 0.0}, "dissociation_energy_of_Zr(NHMe)4⁺_into_these_in_ωB97M-V_eV": 2.65}, {"dissociative attachment": "e⁻ + Zr(NHMe)4 → Zr(NHMe)3⁻ + NHMe", "eV": {"ωB97M-V": 3.84, "PBE0-D3(BJ)": 3.7, "r²SCAN-D4": 3.63, "B2GP-PLYP-D3(BJ)": 3.79}, "agreement": "They agree on its sign, and span 0.21 eV (5% of ωB97M-V's).", "of_which_eV": {"zero-point": -0.21, "spin–orbit": 0.0}, "dissociation_energy_of_Zr(NHMe)4⁻_into_these_in_ωB97M-V_eV": 3.28}, {"dissociative attachment": "e⁻ + Zr(NHMe)4 → Zr(NHMe)3 + NHMe⁻", "eV": {"ωB97M-V": 3.56, "PBE0-D3(BJ)": 3.48, "r²SCAN-D4": 3.41, "B2GP-PLYP-D3(BJ)": 3.62}, "agreement": "They agree on its sign, and span 0.21 eV (6% of ωB97M-V's).", "of_which_eV": {"zero-point": -0.18, "spin–orbit": 0.0}, "dissociation_energy_of_Zr(NHMe)4⁻_into_these_in_ωB97M-V_eV": 3.0}, {"ion pair": "e⁻ + Zr(NHMe)4 → Zr(NHMe)3⁺ + NHMe⁻ + e⁻", "eV": {"ωB97M-V": 8.9, "PBE0-D3(BJ)": 8.84, "r²SCAN-D4": 8.77, "B2GP-PLYP-D3(BJ)": 8.93}, "agreement": "They agree on its sign, and span 0.16 eV (2% of ωB97M-V's).", "of_which_eV": {"zero-point": -0.11, "spin–orbit": 0.0}}]}], "notes": ["In ωB97M-V the lowest dissociative ionisation here is e⁻ + Zr(NHMe)4 → Zr(NHMe)3⁺ + NHMe + 2 e⁻, at 9.29 eV. It's the lowest in the other methods too.", "In ωB97M-V the lowest dissociative attachment here is e⁻ + Zr(NHMe)4 → Zr(NHMe)3 + NHMe⁻, at 3.56 eV. It's the lowest in the other methods too."]}, "structures": [{"species": "Zr(NHMe)4", "spin": "singlet", "in_ωB97X-D3(BJ)": {"parts": [{"part": "Zr", "count": 1, "Hirshfeld_charge_e": 0.7}, {"part": "NHMe", "count": 1, "distances_Å": {"Zr–N": 2.039}, "Hirshfeld_charge_e": -0.15}, {"part": "NHMe", "count": 3, "distances_Å": {"Zr–N": 2.052}, "Hirshfeld_charge_e": -0.18}], "angles_degrees": {"N–Zr–N": [107, 108, 111]}, "zero_point_energy_eV": 5.825, "atoms_Å": "Zr 0.000 0.000 0.000; C -2.071 -0.430 2.046; N -0.627 -0.291 1.919; H -2.528 0.352 2.681; H -2.545 -0.330 1.049; H -2.381 -1.416 2.440; H -0.145 -0.368 2.802; C -0.930 2.179 -2.038; N -0.713 1.812 -0.647; H -0.370 3.086 -2.333; H -0.585 1.364 -2.698; H -1.997 2.348 -2.278; H -1.031 2.538 -0.017; C 2.880 -1.117 -0.181; N 2.044 0.074 -0.117; H 2.249 -2.020 -0.106; H 3.614 -1.169 0.644; H 3.439 -1.198 -1.133; H 2.586 0.921 -0.219; C -0.101 -1.654 -2.575; N -0.629 -1.530 -1.223; H 0.668 -0.878 -2.746; H -0.871 -1.517 -3.357; H 0.394 -2.626 -2.754; H -1.291 -2.264 -1.011"}}, {"species": "Zr(NHMe)4⁺", "spin": "doublet", "⟨S²⟩_in_ωB97M-V": 0.76, "starts_relaxed": {"by the learned potential": 34, "by DFT": 3}, "in_ωB97X-D3(BJ)": {"parts": [{"part": "Zr", "count": 1, "Hirshfeld_charge_e": 0.76, "Hirshfeld_spin": -0.01}, {"part": "NHMe", "count": 1, "distances_Å": {"Zr–N": 2.005}, "Hirshfeld_charge_e": -0.03, "Hirshfeld_spin": 0.07}, {"part": "NHMe", "count": 2, "distances_Å": {"Zr–N": 1.999}, "Hirshfeld_charge_e": -0.04, "Hirshfeld_spin": 0.01}, {"part": "NHMe", "count": 1, "distances_Å": {"Zr–N": 2.274}, "Hirshfeld_charge_e": 0.36, "Hirshfeld_spin": 0.92}], "angles_degrees": {"N–Zr–N": [98, 101, 102, 116, 117]}, "zero_point_energy_eV": 5.844, "atoms_Å": "Zr 0.000 0.000 0.000; C -1.841 -0.775 2.167; N -0.479 -0.993 1.674; H -1.855 -0.283 3.153; H -2.391 -0.114 1.470; H -2.413 -1.715 2.235; H 0.054 -1.601 2.282; C -0.504 2.487 -1.459; N -1.068 1.641 -0.404; H -0.196 3.476 -1.083; H 0.402 2.007 -1.879; H -1.204 2.630 -2.298; H -1.906 2.037 0.001; C 2.744 -1.063 0.070; N 1.944 0.033 -0.480; H 2.092 -1.756 0.637; H 3.515 -0.709 0.773; H 3.236 -1.658 -0.718; H 2.506 0.691 -1.006; C -0.121 -2.645 -2.017; N -0.808 -1.493 -1.513; H 0.887 -2.727 -1.590; H -0.052 -2.583 -3.121; H -0.705 -3.559 -1.798; H -1.750 -1.427 -1.903"}}, {"species": "Zr(NHMe)4⁻", "spin": "doublet", "⟨S²⟩_in_ωB97M-V": 0.75, "starts_relaxed": {"by the learned potential": 34, "by DFT": 3}, "in_ωB97X-D3(BJ)": {"parts": [{"part": "Zr", "count": 1, "Hirshfeld_charge_e": 0.37, "Hirshfeld_spin": 0.78}, {"part": "NHMe", "count": 2, "distances_Å": {"Zr–N": 2.101}, "Hirshfeld_charge_e": -0.32, "Hirshfeld_spin": 0.04}, {"part": "NHMe", "count": 2, "distances_Å": {"Zr–N": 2.131}, "Hirshfeld_charge_e": -0.37, "Hirshfeld_spin": 0.08}], "angles_degrees": {"N–Zr–N": [95, 96, 97, 124, 156]}, "zero_point_energy_eV": 5.736, "atoms_Å": "Zr 0.000 0.000 0.000; C 2.435 0.812 -1.959; N 1.939 0.102 -0.802; H 1.589 1.281 -2.490; H 3.150 1.628 -1.712; H 2.945 0.154 -2.696; H 2.686 -0.362 -0.298; C 1.341 0.304 2.798; N 0.560 -0.595 1.968; H 0.812 0.643 3.717; H 1.583 1.221 2.229; H 2.314 -0.121 3.128; H 0.333 -1.445 2.461; C -1.517 2.840 -0.130; N -1.086 1.685 0.626; H -2.614 3.013 -0.085; H -1.266 2.691 -1.194; H -1.030 3.789 0.185; H -1.336 1.762 1.606; C -2.405 -0.067 -2.200; N -1.001 -0.181 -1.867; H -2.925 -1.045 -2.295; H -2.928 0.489 -1.404; H -2.585 0.487 -3.148; H -0.511 -0.699 -2.589"}}], "notes_on_the_results": {"doubts": ["Zr(NHMe)4⁻ holds its electron so weakly that more diffuse functions might bind it markedly more."]}, "run_times": ["ωB97X-D3(BJ) relaxations of a neutral species, with its vibrations, and its single points in four functionals and with spin–orbit coupling, and its ions at that structure, its Hartree–Fock orbitals and its dipole in small fields, in PySCF (25 atoms): 1,034 s on 16 vCPUs (Intel Xeon).", "search over the ions' shapes, conformers and spins, with the learned potential OrbMol-v2, 3 runs (6 to 25 atoms): 38 to 186 s each on 4 vCPUs (AMD EPYC).", "ωB97X-D3(BJ) relaxations of a cation, with its vibrations, and its single points in four functionals and with spin–orbit coupling, in PySCF (25 atoms): 1,844 s on 16 vCPUs (AMD EPYC).", "ωB97X-D3(BJ) relaxations of an anion, with its vibrations, and its single points in four functionals and with spin–orbit coupling, in PySCF (25 atoms): 1,636 s on 16 vCPUs (AMD EPYC).", "ωB97X-D3(BJ) relaxations of a neutral species, with its vibrations, and its single points in four functionals and with spin–orbit coupling, and its ions at that structure, its Hartree–Fock orbitals and its dipole in small fields, in PySCF (19 atoms): 2,191 s on 8 vCPUs (AMD EPYC).", "ωB97X-D3(BJ) relaxations of a cation, with its vibrations, and its single points in four functionals and with spin–orbit coupling, in PySCF (19 atoms): 783 s on 8 vCPUs (AMD EPYC).", "ωB97X-D3(BJ) relaxations of an anion, with its vibrations, and its single points in four functionals and with spin–orbit coupling, in PySCF (19 atoms): 1,433 s on 8 vCPUs (AMD EPYC).", "ωB97X-D3(BJ) relaxations of a neutral species, with its vibrations, and its single points in four functionals and with spin–orbit coupling, and its ions at that structure, its Hartree–Fock orbitals and its dipole in small fields, in PySCF (6 atoms): 126 s on 4 vCPUs (AMD EPYC).", "ωB97X-D3(BJ) relaxations of a cation, with its vibrations, and its single points in four functionals and with spin–orbit coupling, in PySCF (6 atoms): 101 s on 4 vCPUs (AMD EPYC).", "ωB97X-D3(BJ) relaxations of an anion, with its vibrations, and its single points in four functionals and with spin–orbit coupling, in PySCF (6 atoms): 78 s on 4 vCPUs (AMD EPYC)."]}